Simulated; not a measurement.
{"formula": "WB2", "space_group": "P6_3/mmc", "property": "shifts of the vibrations at Γ with pressure", "method": {"name": "harmonic modes at Γ, from force constants by perturbation theory in r²SCAN, in cells with 2% less and more volume, with the shape and atoms relaxed", "program": "The DFT code, with our own scripts for the modes and their slopes", "known_error": "In our only test on a metal, Sb, the slope was nearly twice the measured one, while in 14 insulators without moments, half of 62 measured slopes, all under 10 cm⁻¹ per GPa, were met within 0.4."}, "notes": ["A Grüneisen parameter is −d ln ν/d ln V, and a slope is that times the frequency over the bulk modulus, both at zero pressure and 0 K.", "In our tests, two codes' Grüneisen parameters differed by up to 0.15 for lines above 170 cm⁻¹, and mostly by up to 0.4 for those from 90 to 150, and none under 90 was compared. For a line near 90 cm⁻¹ that pressure softens fast, they were −5.9 and −4.4.", "The k-points can move a metal's low modes far: in our tests a denser mesh raised one by half in one metal, and made a large imaginary one real in another.", "The values leave out spin–orbit coupling.", "The remaining notes are on the crystal's structure and ground state.", "A real form can lie above another if it is made at high pressure or temperature. DFT can also misrank two forms, as r²SCAN puts rutile above anatase, and hcp Co above bcc."], "caution": "Some of these results are doubtful; see the notes after them.", "values": {"highest_mode_slope_cm-1_per_GPa": 4.4, "highest_mode_gruneisen_parameter": 1.62, "least_gruneisen_parameter_of_modes_from_50_cm-1": 1.1, "modes": [{"frequency_cm-1": 94, "symmetry": "E2g", "allowed_in": "Raman", "gruneisen_parameter": 1.1, "slope_cm-1_per_GPa": 0.3, "kinetic_energy_and_motion": "W 94%"}, {"frequency_cm-1": 95, "symmetry": "E2u", "allowed_in": "neither Raman nor infrared", "gruneisen_parameter": 2.1, "slope_cm-1_per_GPa": 0.6, "kinetic_energy_and_motion": "W 94%"}, {"frequency_cm-1": 137, "symmetry": "E1g", "allowed_in": "Raman", "gruneisen_parameter": 1.7, "slope_cm-1_per_GPa": 0.7, "kinetic_energy_and_motion": "W 100%"}, {"frequency_cm-1": 139, "symmetry": "B2u", "allowed_in": "neither Raman nor infrared", "gruneisen_parameter": 1.8, "slope_cm-1_per_GPa": 0.7, "kinetic_energy_and_motion": "W 96%"}, {"frequency_cm-1": 173, "symmetry": "B1g", "allowed_in": "neither Raman nor infrared", "gruneisen_parameter": 1.37, "slope_cm-1_per_GPa": 0.7, "kinetic_energy_and_motion": "W 96%"}, {"frequency_cm-1": 205, "symmetry": "A1g", "allowed_in": "Raman", "gruneisen_parameter": 1.94, "slope_cm-1_per_GPa": 1.2, "kinetic_energy_and_motion": "W 100%"}, {"frequency_cm-1": 390, "symmetry": "E1u", "allowed_in": "infrared", "gruneisen_parameter": 1.34, "slope_cm-1_per_GPa": 1.6, "kinetic_energy_and_motion": "B 96%"}, {"frequency_cm-1": 392, "symmetry": "E2u", "allowed_in": "neither Raman nor infrared", "gruneisen_parameter": 1.35, "slope_cm-1_per_GPa": 1.6, "kinetic_energy_and_motion": "B 94%"}, {"frequency_cm-1": 447, "symmetry": "E2g", "allowed_in": "Raman", "gruneisen_parameter": 1.56, "slope_cm-1_per_GPa": 2.1, "kinetic_energy_and_motion": "B 94%"}, {"frequency_cm-1": 452, "symmetry": "E1u", "allowed_in": "infrared", "gruneisen_parameter": 1.54, "slope_cm-1_per_GPa": 2.1, "kinetic_energy_and_motion": "B 93%"}, {"frequency_cm-1": 498, "symmetry": "A2u", "allowed_in": "infrared", "gruneisen_parameter": 1.72, "slope_cm-1_per_GPa": 2.6, "kinetic_energy_and_motion": "B 95%"}, {"frequency_cm-1": 523, "symmetry": "B1g", "allowed_in": "neither Raman nor infrared", "gruneisen_parameter": 1.31, "slope_cm-1_per_GPa": 2.1, "kinetic_energy_and_motion": "B 100%"}, {"frequency_cm-1": 544, "symmetry": "B1g", "allowed_in": "neither Raman nor infrared", "gruneisen_parameter": 1.79, "slope_cm-1_per_GPa": 2.9, "kinetic_energy_and_motion": "B 96%"}, {"frequency_cm-1": 555, "symmetry": "A2u", "allowed_in": "infrared", "gruneisen_parameter": 1.48, "slope_cm-1_per_GPa": 2.5, "kinetic_energy_and_motion": "B 96%"}, {"frequency_cm-1": 620, "symmetry": "E1g", "allowed_in": "Raman", "gruneisen_parameter": 1.76, "slope_cm-1_per_GPa": 3.3, "kinetic_energy_and_motion": "B 100%; stretches B–B"}, {"frequency_cm-1": 633, "symmetry": "E2g", "allowed_in": "Raman", "gruneisen_parameter": 1.8, "slope_cm-1_per_GPa": 3.4, "kinetic_energy_and_motion": "B 100%; stretches B–B"}, {"frequency_cm-1": 643, "symmetry": "B2u", "allowed_in": "neither Raman nor infrared", "gruneisen_parameter": 1.54, "slope_cm-1_per_GPa": 3.0, "kinetic_energy_and_motion": "B 96%"}, {"frequency_cm-1": 680, "symmetry": "A2u", "allowed_in": "infrared", "gruneisen_parameter": 1.36, "slope_cm-1_per_GPa": 2.8, "kinetic_energy_and_motion": "B 99%"}, {"frequency_cm-1": 715, "symmetry": "B1g", "allowed_in": "neither Raman nor infrared", "gruneisen_parameter": 1.46, "slope_cm-1_per_GPa": 3.1, "kinetic_energy_and_motion": "B 100%"}, {"frequency_cm-1": 720, "symmetry": "A1g", "allowed_in": "Raman", "gruneisen_parameter": 1.45, "slope_cm-1_per_GPa": 3.1, "kinetic_energy_and_motion": "B 100%"}, {"frequency_cm-1": 906, "symmetry": "E1u", "allowed_in": "infrared", "gruneisen_parameter": 1.64, "slope_cm-1_per_GPa": 4.4, "kinetic_energy_and_motion": "B 100%; stretches B–B"}, {"frequency_cm-1": 914, "symmetry": "E2g", "allowed_in": "Raman", "gruneisen_parameter": 1.62, "slope_cm-1_per_GPa": 4.4, "kinetic_energy_and_motion": "B 100%; stretches B–B"}], "bulk_modulus_GPa": 334, "percent_change_of_axes_for_1_percent_of_volume": {"a": 0.37, "c": 0.25}}, "measured": ["Measured: bulk modulus 349 GPa (powder, ultrasonic)."], "structure": {"cell": {"a": 3.01, "c": 13.971}, "sites": [["W", "4f", "1/3", "2/3", 0.6354], ["B", "2b", 0, 0, 0.25], ["B", "2c", "1/3", "2/3", 0.25], ["B", "4f", "1/3", "2/3", 0.0232]], "relaxed_in": "r²SCAN", "starting_structure": "a measured one from the Crystallography Open Database"}, "ground_state": {"method": "r²SCAN", "program": "dft", "energy_above_hull_meV_per_atom": 34, "magnetic_order": "none"}, "notes_on_the_results": {"notes": ["If it's really a metal, free electrons largely hide the infrared lines.", "A separate calculation of its harmonic spectrum, by frozen waves, found no imaginary mode at its own wavevectors.", "The remaining notes are on the crystal's structure and ground state.", "The crystal lies 34 meV per atom above another structure of this formula, one from our own calculations in space group P6_3/mmc too but with its atoms arranged differently."]}, "run_times": {"this_property": ["r²SCAN relaxation in a fixed cell, 3 runs (12 atoms, 1,024 k-points): from 11 s (3 steps) to 30 s (4 steps) on 4 vCPUs, summing to 71 s.", "r²SCAN relaxation in a fixed cell, 2 runs (12 atoms, 1,024 k-points, 3 steps): 6 to 9 s each on 16 vCPUs (AMD EPYC).", "r²SCAN DFPT Γ-point phonons with their ground state, 3 runs (12 atoms, 1,024 k-points): 3.1 to 3.9 min each on 16 vCPUs (AMD EPYC), summing to 10 min.", "Together these used 2.9 vCPU-hours."]}}